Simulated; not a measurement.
{"formula": "CsSmMnBr6", "space_group": "P312", "property": "relaxed structure and formation energy", "method": {"name": "r²SCAN+U+rVV10 (U = 1.7 eV on Mn)", "program": "our DFT code", "known_error": "On oxides and halides with a U in our tests, it missed measured formation enthalpies by 0.03 eV per atom and volumes by 2% on average. Its competing phases and elements may have used any of our builds. Put on one zero, their energies agreed within 0.13 meV per atom in nine of ten, but about one magnetic run in fifty ended in another state."}, "notes": ["A learned potential took the relaxation's first steps, and DFT finished it. No distortion of lower symmetry was looked for, except any that an order of spins or orbitals brings, so the crystal may be unstable against one.", "The hull is built from a list of measured and predicted phases of these elements, in the same method. Most of those were relaxed by a learned potential and then loosely by DFT, which in a few left the potential's cell as it was.", "The energies of the metals with a U, and of O₂, F₂ and Cl₂, each have a shift that is fitted to measured formation enthalpies.", "Our list of phases has no other structure of this formula, so none was compared.", "Sm is calculated as trivalent, with its 4f electrons held in the core, so their moment and levels are left out. Its PAW file is pslibrary's, regenerated with an added f projector that was set by agreement with VASP.", "Holding 4f in the core leaves false steps in formation energy from one lanthanide to the next. The energy above the hull mostly cancels these steps. A frozen 4f shell overstates the lanthanides' contraction. In our r²SCAN tests against measured cells, insulators' volumes were typically 2% too large with Pr or Nd and 1 to 2% too small with Dy to Tm, against 0.5% too large with Y, La or Lu. Sm's empty 4f level may really lie below the conduction band, and narrow the gap.", "In our tests on five chlorides and bromides, the gap in r²SCAN with a U was up to 1.5 eV too narrow.", "r²SCAN+U+rVV10 can choose the wrong magnetic order, or give one to a crystal that really has none."], "caution": "Some of these results are doubtful; see the notes after them.", "structure": {"cell": {"a": 7.162, "c": 7.947}, "sites": [["Cs", "1a", 0, 0, 0], ["Sm", "1d", "1/3", "2/3", 0.5], ["Mn", "1f", "2/3", "1/3", 0.5], ["Br", "6l", 0.3793, 0.0157, 0.2977]], "relaxed_in": "r²SCAN+U+rVV10 (U = 1.7 eV on Mn)", "before_relaxation": {"source": "a calculated one from the Alexandria database", "space_group": "P312", "cell": {"a": 7.295, "c": 8.112}, "sites": [["Cs", "1a", 0, 0, 0], ["Sm", "1d", "1/3", "2/3", 0.5], ["Mn", "1f", "2/3", "1/3", 0.5], ["Br", "6l", 0.3869, 0.0164, 0.3011]]}}, "values": {"formation_energy_eV_per_atom": -1.814, "energy_above_hull_meV_per_atom": 62, "band_gap_eV": 3.97, "gap_is_direct": false, "least_direct_gap_eV": 3.98, "density_g_per_cm3": 3.85, "volume_Å3_per_atom": 39.23, "magnetic_order_without_4f_moments": "ferromagnetic", "kind_of_order_is_decided_in_this_method": false, "net_moment_without_4f_moments_μB_per_formula_unit": 5.0, "dimensions_of_bonding": 3, "is_polar": false, "nearest_neighbours_Å": {"Mn–Br": 2.7, "Sm–Br": 2.85, "Cs–Br": 3.56}, "neighbours": {"Cs": "6 Br at 3.56 Å [CsBr₆ octahedron, angles 81 to 101°]", "Sm": "6 Br at 2.85 Å [SmBr₆ octahedron, angles 81 to 97°]", "Mn": "6 Br at 2.70 Å [MnBr₆ octahedron, angles 86 to 98°]", "Br": "1 Mn at 2.70 Å, 1 Sm at 2.85 Å and 1 Cs at 3.56 Å"}, "lowest_mixture_of_other_formulas": [{"formula": "CsSm2Br7", "space_group": "Pnma", "share_of_atoms": 0.556, "formation_energy_eV_per_atom": -2.178, "structure_is_by_analogy": true}, {"formula": "CsMnBr3", "space_group": "P6_3/mmc", "share_of_atoms": 0.278, "formation_energy_eV_per_atom": -1.643, "structure_is_from": "the Materials Project"}, {"formula": "MnBr2", "space_group": "P-3m1", "share_of_atoms": 0.167, "formation_energy_eV_per_atom": -1.259, "structure_is_from": "the Materials Project"}], "energy_above_that_mixture_meV_per_atom": 62}, "notes_on_the_results": {"notes": ["Another state ties with parallel spins, which are shown by convention.", "Through its 6 Br, Sm shares edges with 3 Mn. Through its 6 Br, Mn shares edges with 3 Sm. That count leaves out Cs.", "The formation energy is relative to bcc Cs, rhombohedral Sm, Mn's fitted energy and solid Br₂.", "The magnetic order is undecided, since the lowest states are too close to rank with confidence. The spins lie 7.2 Å or more apart and hardly couple, so they would be paramagnetic at all but the lowest temperatures.", "The gap depends on the order: in r²SCAN+U+rVV10 and on the same k-points, another state, with opposed spins and no net moment, has a gap that is 0.16 eV wider.", "Occupations of the d shells' natural orbitals, out of 1 for each spin, with U = 1.7 eV on Mn: Mn, majority 1.00 × 5 and minority 0.10 × 2, 0.02 × 3.", "The band gap is indirect, from a point near k = (0, 0, 0.17) to Γ. At their nearest, the two edges' k-points lie 0.13 Å⁻¹ apart. Both edges of the gap belong to the majority spin. The least direct gap within one spin lies at a point near k = (0, 0, 0.08). Here k is in the reciprocal axes of the conventional cell."]}, "run_times": {"relaxation_and_ground_state": ["The learned potential PET-OMat, first guess at the structure, which DFT may not use (9 atoms): 6 s on 4 vCPUs (Intel Xeon).", "Our DFT code, r²SCAN+U+rVV10 single point, 3 runs (9 atoms, spin-polarised): from 15 s (48 k-points, light settings) to 28 s (48 k-points) on 4 vCPUs (Intel Xeon), summing to 61 s.", "Our DFT code, r²SCAN+U+rVV10 single point, 3 runs (18 atoms, spin-polarised, light settings): from 9 s to 14 s (both of those: 32 k-points) on 16 vCPUs (Intel Xeon), summing to 36 s.", "Our DFT code, r²SCAN+U+rVV10 relaxation, 4 runs (spin-polarised): from 11 s (9 atoms, 150 k-points, 2 steps) to 62 s (18 atoms, 96 k-points, 2 steps) on 16 vCPUs, summing to 1.7 min.", "Our DFT code, r²SCAN+U+rVV10 single point with band energies, 3 runs (9 atoms, 192 k-points, spin-polarised): from 17 s (bands at 17 k-points) to 20 s (bands at 7 k-points) on 16 vCPUs (Intel Xeon), summing to 56 s.", "Together these used 56 vCPU-minutes."]}}